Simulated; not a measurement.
{"formula": "LiTlPbCl4", "space_group": "P2_1/m", "property": "Bader charges", "method": {"name": "r²SCAN+rVV10, with Bader's analysis of the density", "program": "our DFT code", "known_error": "In our tests on over 100 crystals, our DFT code's and VASP's mean charges of an element differed by 0.01 e in the median, and by about 0.3 e at most, in perchlorates, where our DFT code's match a calculation with all the electrons."}, "notes": ["A Bader charge is not an oxidation state: in a salt it's usually smaller, and in an alloy it also counts how the atoms share the space.", "Our own script averages the atoms' charges, and gives any maximum of the density on a bond between two like atoms of a non-metal or metalloid to those atoms.", "The values leave out spin–orbit coupling.", "The remaining notes are on the crystal's structure and ground state.", "Without spin–orbit coupling, the gap in r²SCAN+rVV10 of a halide of Tl or Pb is typically about 10% too narrow.", "With spin–orbit coupling a gap in r²SCAN+rVV10 is usually too narrow, so it needn't be nearer the real one than the gap without."], "structure": {"cell": {"a": 6.681, "b": 6.752, "c": 8.618, "beta": 109.24}, "sites": [["Li", "2e", 0.2182, 0.25, 0.3044], ["Tl", "2e", 0.735, 0.25, 0.9349], ["Pb", "2e", 0.7715, 0.25, 0.4433], ["Cl", "2e", 0.4209, 0.25, 0.1364], ["Cl", "2e", 0.4249, 0.25, 0.5781], ["Cl", "4f", 0.0189, 0.0055, 0.7295]], "relaxed_in": "r²SCAN+rVV10", "starting_structure": "a calculated one from the Alexandria database"}, "values": {"mean_charges_e": {"Li": 0.89, "Tl": 0.78, "Pb": 1.34, "Cl": -0.75}, "mean_basin_volumes_Å3": {"Li": 3.3, "Tl": 31.6, "Pb": 23.4, "Cl": 31.3}}, "ground_state": {"method": "r²SCAN+rVV10", "program": "our DFT code", "energy_above_hull_meV_per_atom": 51, "magnetic_order": "none"}, "run_times": {"this_property": ["Our DFT code, r²SCAN+rVV10 single point with Bader charges (14 atoms, 120 k-points): 14 s on 16 vCPUs (Intel Xeon)."]}}